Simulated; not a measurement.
{"fragment": "CHC", "formula": "C2H", "covered_by": "CO*, 4 in the cell, or 4.0 a nm²", "face": "Rh(111)", "about": "Part of a network of reactions for the thermal atomic layer deposition of Rh on itself. The slab was cut from the crystal at rev-vdW-DF2's lattice (a = 3.811 Å), and is 6.6 Å thick, with its lowest 50% of atoms held. In rev-vdW-DF2's tests of this slab with Cl, CO and an adatom, a finer k-mesh than the energies' moved an energy of adsorption by up to 0.01 eV (0.6%), a wider cell (where the site was the same) by 0.04 eV (2.1%), and more held layers by 0.06 eV (3.0%), where the percentages are of those energies' mean size. The clean slab has no moment in rev-vdW-DF2, but r²SCAN+rVV10 has a magnetic state that is 3 meV an atom lower, which isn't used.", "method": "Plane-wave PAW DFT in our DFT code. rev-vdW-DF2 made the structures and vibrations, from starts that learned potentials proposed, and r²SCAN+rVV10, optB88-vdW and RPBE are single points on those structures. optB88-vdW is close kin to rev-vdW-DF2, so their agreement shows little. RPBE has no dispersion, so it binds large fragments too weakly, to the slab and to each other. A star marks what is adsorbed. Energies are electronic, with no zero-point energy unless they say so. PET-MAD ran with D3 dispersion. The slab is Rh64, with its lowest 32 atoms held, in a cell of 1.01 nm² by 22.5 Å, with a dipole correction. Its k-mesh is 2×2 shifted for structures and 3×3 shifted for energies, which are extrapolated from a Gaussian smearing of 0.2 eV. Each energy had a search for lower electronic states. rev-vdW-DF2's also tested for a magnet, and the other methods have spin only where it found one. In a bond or a structure the slab's atoms are marked (s) and the layer's (l), and z is from the slab's highest atom under the layer alone. Atoms count as bonded within 1.22 times the sum of their covalent radii plus 0.1 Å, and hollows of different stacking aren't told apart. Wavenumbers are with the slab held still, so by the reduced mass the stretch of a bond to one of its atoms is too low, by up to about half where that atom is much the lighter. The layer is held still too, so the stretch of a heavy atom's bond to one of its light atoms can be several times too low. The layer's copies are spectators, and whatever the equation names is added to them. Every structure has that same count, which stay whole on the slab but are arranged anew, and its energy is taken against the layer alone, as its own search arranged it, which needn't be the lowest way. What is added can squeeze the spectators into the rest of a small cell, which can cost more than on a wide face at this coverage. Only a metal atom that is added, bare or in a complex, may bond to spectators, and not if one of its ligands is their like. Any other bond to one counts as another species, and so as another step. Whether such a layer would form, or last at a process's temperature, isn't tested here.", "the_layer_alone_in_rev-vdW-DF2": {"copies_by_their_bonds": {"C to 3 Rh": 4}}, "known_errors": ["Against 9 binding energies of H, O and small molecules on Ru, Rh and Ir, derived from measurements, the mean absolute error was 0.33 eV (29% of the mean size) in rev-vdW-DF2, 0.49 (43%) in r²SCAN+rVV10, 0.33 (29%) in optB88-vdW and 0.29 (25%) in RPBE. In rev-vdW-DF2, all of them were too strong. RPBE's error is mostly that of NH₃ and two alkanes, which it binds too weakly or not at all. In rev-vdW-DF2, 7 differences between them of over 0.2 eV (0.61 on average) were 25% off, and 100% had the right sign. So rev-vdW-DF2 missed our pass mark (0.2 eV and 25%, with differences under 50% off and 85% right in sign). Trends between faces are barely tested. No measured case had a halogen, a precursor or a large ligand, or was on Mo or a compound.", "That check is of clean faces. Among spectators only two values were checked, water's binding among O on Ru and CO's barrier to burning among O on Rh (with 0.44 of a layer, against the measured 0.5), and the mean absolute error was 0.18 eV (20% of the mean size) in rev-vdW-DF2, 0.33 (37%) in r²SCAN+rVV10, 0.18 (21%) in optB88-vdW and 0.27 (30%) in RPBE. These are too few for a pass.", "A lower arrangement may exist. A fragment that is no step's reactant has seldom had such a start.", "Of 161 random states and tops on covered faces, a search twice as long from another seed found one lower by over 0.1 eV for 29 (18%), by 1.12 eV at most, and only a higher one for 25. It found one for 1 of the 2 that had none.", "In 14 random cases with no spin in the narrower cells, VASP's r²SCAN+rVV10 gave the saddles' heights over their two ends within 0.008 eV of this program's on average (1.0% of their mean size), and 0.04 eV at worst."], "search": "The learned potential PET-MAD relaxed 56 starts, and then 32 changes to the lowest. Another learned potential relaxed the lowest again. DFT relaxed 5 of the proposed structures.", "reaction": "2 CH4(g) → CHC* + 3.5 H2(g)", "its_energy_eV": {"covered": {"rev-vdW-DF2": 2.52, "r²SCAN+rVV10": 2.66, "optB88-vdW": 2.62, "RPBE": 3.33, "range": "0.81 eV, 29% of their mean size (0.14 eV without RPBE)", "signs": "agree"}, "clean": {"rev-vdW-DF2": 2.44, "r²SCAN+rVV10": 2.57, "optB88-vdW": 2.57, "RPBE": 3.2}}, "rise_from_the_clean_face_eV": {"rev-vdW-DF2": 0.07, "r²SCAN+rVV10": 0.09, "optB88-vdW": 0.05, "RPBE": 0.12, "range": "0.07 eV, of values near zero (0.04 eV without RPBE)", "signs": "agree"}, "in_rev-vdW-DF2": {"bonded": "C to 3 Rh (×2)", "bonded_on_the_clean_face": "C to 3 Rh (×2)", "bonds_to_the_slab_Å": {"C1–Rh(s)": [1.93, 2.03, 2.04], "C2–Rh(s)": [2.21, 2.22, 2.25]}, "own_bonds_Å": {"C1–C2": 1.38, "C2–H3": 1.09}, "bader_charge_e": -0.45, "bader_charges_e": {"C1": -0.35, "C2": -0.25, "H3": 0.15}, "work_function_eV": {"the_layer_alone": 6.57, "with_it": 6.31}, "wavenumbers_cm-1": "163 269 390 414 494 725 902 1262 3068", "to_the_nearest_spectators_Å": ["C2–C(l) 3.29", "C1–C(l) 4.16", "C1–C(l) 4.72"], "structure_Å": "C1 0.00 0.00 1.16; C2 0.01 -1.33 1.55; H3 0.02 -1.76 2.56; Rh(s) -1.44 -0.78 -0.04; Rh(s) -0.02 1.58 0.04; Rh(s) 1.44 -0.78 -0.04; Rh(s) 0.00 -3.03 0.08; C(l) 0.03 -4.62 1.44; C(l) 2.72 3.13 1.48; C(l) -0.02 4.72 1.42"}, "run_times": ["a search for a fragment's layers with the learned potential PET-MAD (104 atoms): 1,546 s on 16 vCPUs (AMD EPYC).", "anneals by molecular dynamics, and relaxations with a learned potential, and not DFT (72 atoms): 79 s on one shared H100.", "relaxations with a learned potential, and not DFT, 2 runs (72 to 75 atoms): 1 to 3 s each on one shared H100.", "rev-vdW-DF2 relaxation of a slab in our DFT code, 9 runs (72 to 75 atoms): 45 to 463 s each on 16 vCPUs (AMD EPYC, Intel Xeon).", "rev-vdW-DF2 single point on a slab in our DFT code, with a search for lower electronic states, 4 runs (72 to 75 atoms): 38 to 303 s each on 16 vCPUs (AMD EPYC, Intel Xeon).", "a search for a fragment's poses with the learned potential PET-MAD (67 atoms): 129 s on 16 vCPUs (AMD EPYC).", "a search for a fragment's poses among spectators with the learned potential PET-MAD (75 atoms): 220 s on 16 vCPUs (AMD EPYC).", "r²SCAN+rVV10 single point on a slab in our DFT code, with a search for lower electronic states, 2 runs (72 to 75 atoms): 166 to 355 s each on 16 vCPUs (AMD EPYC, Intel Xeon).", "optB88-vdW single point on a slab in our DFT code, with a search for lower electronic states, 2 runs (72 to 75 atoms): 45 to 73 s each on 16 vCPUs (AMD EPYC, Intel Xeon).", "RPBE single point on a slab in our DFT code, with a search for lower electronic states, 2 runs (72 to 75 atoms): 38 to 69 s each on 16 vCPUs (AMD EPYC, Intel Xeon).", "rev-vdW-DF2 force constants of an adsorbate by finite differences in our DFT code (75 atoms): 636 s on 16 vCPUs (Intel Xeon)."]}